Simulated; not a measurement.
{"formula": "Sc6Sn2P", "space_group": "P-62m", "property": "a calculation that gave no result", "of": {"calculation": "magnetocrystalline anisotropy", "settings": {"functional": "r2SCAN", "self-consistent": false}}, "method": {"name": "magnetocrystalline anisotropy, for the crystal as relaxed in r²SCAN", "program": "dft"}, "notes": ["The remaining notes are on the crystal's structure and ground state.", "r²SCAN can give a metal moments that are too large, or that the real one lacks, and can choose the wrong order."], "structure": {"cell": {"a": 7.666, "c": 3.861}, "sites": [["Sc", "3f", 0.2444, 0, 0], ["Sc", "3g", 0.6054, 0, 0.5], ["Sn", "2c", "1/3", "2/3", 0], ["P", "1b", 0, 0, 0.5]], "relaxed_in": "r²SCAN", "starting_structure": "a calculated one from the Alexandria database"}, "ground_state": {"method": "r²SCAN", "program": "dft", "energy_above_hull_meV_per_atom": 32, "magnetic_order": "ferromagnetic"}, "notes_on_the_results": {"notes": ["The anisotropy is not settled, since the spins' response to spin–orbit coupling could not be solved."]}, "run_times": {"this_calculation": ["r²SCAN single point with force-theorem magnetic anisotropy, stopped by an error (9 atoms, 250 k-points, spin-polarised): 42 s on 16 vCPUs (AMD EPYC)."]}}